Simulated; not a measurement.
{"material": "amorphous SiO₂/largely crystalline HfO₂ with an oxide layer of 50% Ga and 50% Sn, at 3.6×10¹⁴ cations/cm²", "family": "thinner and thicker dipole layers between amorphous silica and largely crystalline hafnia", "design": {"dopant": "Sn", "codopant": "Ga", "share": 50, "cations": 4}, "added_cations_1e14_per_cm2": {"Ga": 1.81, "Sn": 1.81}, "method": "Learned potentials made this structure. NEP89 quenched the two films, and PET-MAD relaxed them, and then, with every mass set to 25 u, melted the middle of the stack at 5000 K, held it at 3200 K for 4.5 ps, cooled it to 1400 K in 9 ps and then to 100 K, and relaxed it. r²SCAN at 500 eV (PAW, Γ point, dipole correction) then relaxed it for up to 12 steps, towards 0.12 eV/Å. Atoms tagged 0 stayed where the potentials put them, and those tagged 2 moved as one body. The undoped stacks' and crystalline oxides' values were calculated beforehand in the DFT code, with the same PAW files. A threshold shift is the vacuum step of a blank, which is the same stack with a layer of HfO₂, less this stack's. The blank's layer has as many cations as this one. What HSE06 adds to the blank is taken from a blank with eight. No cell was tested for whether bonds still join the silica to the hafnia.", "check_against_measurements": "At this dose the method failed its check. With La, Al and Y, mean shifts from the blank were 0.165 V off, where predicting no shift gives 0.166, though the three came out in the measured order. From the stack with no layer, which wasn't the check's zero, they were 0.05 V off. The measured values were interpolated or scaled from other doses, and the other elements and quantities are unchecked at this one. No measured shift was compared for Ga. No measured shift was compared for Sn.", "limits": "There is no silicon channel, gate metal or fixed charge, and the layer was put at the interface by hand. The potentials have no explicit long-range electrostatics. PET-MAD's energies favour large dipoles more than r²SCAN's do, so it probably exaggerates differences between layers. The slab's free faces can set its gap. The melt's height is fixed by an assumed volume for each oxide, which the added thickness mostly repeats.", "note": "This is one small glass. Its step scatters from glass to glass by 0.6 to 1.2 V, depending on the layer, so only the mean of many is a prediction. A state's shares are as the DFT code divides it among the atoms, and another division would give other shares.", "zero_of_the_shifts": "The blank only adds HfO₂ to HfO₂, which should shift nothing, yet its vacuum step lies 0.21 ± 0.05 V from that of the stack with no layer, for an unknown cause. So the zero of these shifts is unsure by about that much, and those from the blank were mostly more negative than the measured ones.", "threshold_shift_of_all_cells_V": {"mean": 0.028, "standard_error": 0.079, "cells": 119, "mean_from_the_stack_with_no_layer": 0.277}, "r2SCAN": {"vacuum_step_hafnia_less_silica_eV": -1.134, "slab_gap_eV": 3.748, "highest_filled_state_shares": {"O": 0.95, "Si": 0.02, "Hf": 0.03, "Ga": 0.01, "Sn": 0.0}, "lowest_empty_state_shares": {"O": 0.57, "Si": 0.06, "Hf": 0.04, "Ga": 0.11, "Sn": 0.23}, "threshold_shift_V": 0.176, "largest_force_left_eV_per_angstrom": 0.084, "dopants": {"Ga": {"effective_coordination_number": 4.69, "oxygen_bond_angstrom": 1.912, "share_of_its_oxygens_on_Si": 0.5, "share_of_its_oxygens_on_Hf": 0.5}, "Sn": {"effective_coordination_number": 4.51, "oxygen_bond_angstrom": 1.985, "share_of_its_oxygens_on_Si": 0.56, "share_of_its_oxygens_on_Hf": 0.44}}, "Si_O_Si_bridges": 42, "oxygens_on_one_Si": 12, "O_O_bonds": 0}, "structure_from_the_learned_potentials": {"cell_angstrom": [10.5, 10.5, 28.0], "elements": "O O O Si O O Si Si O O O O O O Si O O Si Si O O O Si O O Si Si Si Si O O O Si Si O O O O O O O O O Si O Si O O O O O O Si Si Si O Si O Si O Si O O Si O Si Si O O O O O O O Hf O O O Hf O O O Hf O O O O Hf Hf Hf O Hf Hf Hf O Hf Hf O Hf O Hf Hf O O O Hf Hf O O O O O Hf O O O Hf O O O Hf Hf O Hf O Hf Hf O O O O O O O O O Hf O O O O O O O O Ga Ga O O Sn Sn O O O O", "tags": "00101011101100111000011000001111010101111000110011001100011111110000110021212221121112122211212111211121221221111212221222212111111222112222121211111111111", "positions_angstrom": [[1.993, 1.491, 9.015], [4.124, 2.274, 7.618], [6.631, 6.732, 17.249], [9.264, 4.665, 6.094], [8.985, 9.126, 10.421], [5.684, 2.677, 5.587], [4.508, 9.648, 9.616], [3.638, 4.246, 11.278], [7.941, 0.969, 10.341], [8.797, 4.752, 7.649], [9.156, 7.785, 12.755], [0.421, 5.871, 9.92], [2.145, 7.383, 8.078], [10.11, 0.345, 8.771], [6.591, 5.369, 10.678], [0.442, 9.811, 12.238], [3.596, 3.359, 9.938], [0.971, 0.713, 8.008], [4.201, 2.12, 6.013], [4.209, 0.537, 5.65], [8.827, 8.846, 6.104], [3.626, 3.647, 12.77], [8.668, 10.361, 9.395], [0.707, 1.694, 6.725], [6.186, 9.282, 6.083], [2.077, 8.446, 6.846], [9.853, 7.606, 6.414], [4.667, 9.713, 6.471], [5.867, 1.865, 14.023], [5.676, 7.99, 12.483], [7.78, 4.905, 11.659], [6.599, 4.6, 9.264], [0.854, 7.152, 9.043], [8.955, 3.771, 11.441], [7.365, 2.613, 7.718], [5.139, 5.042, 11.41], [4.688, 10.034, 8.06], [4.276, 8.034, 10.098], [0.894, 6.667, 12.641], [1.116, 8.291, 10.144], [4.23, 10.179, 16.964], [10.065, 7.369, 8.04], [2.804, 2.816, 5.44], [7.881, 3.848, 8.635], [3.367, 10.398, 10.465], [7.799, 1.098, 11.966], [1.689, 9.894, 7.45], [1.978, 3.761, 7.716], [10.419, 4.321, 11.869], [6.719, 6.941, 10.373], [3.549, 8.567, 6.17], [7.71, 10.076, 8.107], [4.471, 8.004, 13.565], [0.889, 5.555, 11.452], [2.926, 2.761, 8.585], [8.186, 3.61, 5.421], [1.425, 3.113, 6.331], [6.006, 9.617, 10.337], [9.439, 9.212, 12.01], [4.09, 6.515, 16.921], [5.746, 8.103, 10.886], [8.471, 10.322, 12.68], [6.304, 1.188, 12.592], [10.23, 7.059, 13.783], [9.304, 6.249, 5.677], [7.235, 2.443, 6.095], [7.643, 9.903, 6.496], [7.726, 0.898, 5.805], [8.879, 3.452, 9.847], [2.461, 5.307, 11.195], [0.268, 4.088, 5.761], [0.856, 7.983, 5.862], [8.292, 4.807, 22.527], [9.118, 8.324, 18.879], [1.748, 3.054, 22.151], [8.633, 2.462, 12.305], [8.29, 1.308, 22.522], [0.276, 10.056, 20.765], [9.663, 8.305, 21.052], [1.611, 1.322, 18.759], [6.691, 9.625, 17.433], [0.274, 3.057, 20.763], [5.257, 8.34, 16.975], [9.512, 10.152, 16.899], [9.435, 4.783, 18.953], [2.999, 10.062, 20.567], [4.167, 8.291, 18.827], [1.748, 10.056, 22.153], [1.749, 6.554, 22.146], [6.999, 6.555, 22.154], [1.493, 10.11, 16.836], [2.806, 2.969, 18.452], [4.414, 8.307, 21.049], [2.836, 10.063, 18.415], [3.043, 8.307, 22.519], [8.251, 10.18, 18.47], [8.279, 6.42, 18.478], [6.725, 3.261, 16.937], [6.995, 3.055, 22.151], [3.205, 8.861, 13.071], [8.173, 3.158, 18.38], [0.243, 4.93, 16.317], [0.6, 1.306, 22.579], [6.954, 4.815, 18.827], [3.043, 4.805, 22.517], [9.662, 1.306, 21.051], [0.29, 1.274, 17.234], [5.851, 8.309, 22.579], [5.524, 3.054, 20.761], [0.149, 8.215, 14.837], [9.492, 1.379, 18.88], [9.722, 3.152, 16.855], [5.645, 1.254, 17.138], [3.001, 6.557, 20.563], [5.016, 8.377, 15.013], [5.527, 6.557, 20.764], [4.41, 1.305, 21.051], [0.602, 4.808, 22.577], [6.49, 1.139, 15.328], [8.25, 10.056, 20.568], [6.998, 10.056, 22.151], [9.66, 4.806, 21.052], [8.293, 8.306, 22.524], [5.539, 4.836, 17.368], [0.602, 8.303, 22.577], [2.663, 6.529, 18.398], [0.286, 8.407, 16.805], [1.68, 6.751, 16.401], [4.502, 4.648, 15.335], [1.896, 4.581, 15.001], [4.229, 2.875, 17.006], [8.249, 6.556, 20.568], [0.277, 6.555, 20.757], [5.85, 4.805, 22.576], [7.027, 1.375, 18.582], [1.694, 4.716, 18.032], [4.414, 4.805, 21.047], [5.848, 1.305, 22.577], [2.996, 3.051, 20.564], [3.041, 1.307, 22.527], [4.153, 4.769, 18.896], [8.246, 3.059, 20.567], [1.576, 8.23, 18.523], [5.529, 10.057, 20.758], [4.244, 1.628, 14.329], [3.072, 6.037, 15.322], [5.035, 4.69, 13.53], [4.168, 1.287, 18.949], [3.987, 6.416, 13.68], [3.166, 3.016, 15.143], [2.134, 9.224, 11.488], [9.718, 6.552, 17.069], [1.772, 2.412, 16.437], [6.288, 3.435, 13.825], [9.923, 5.691, 14.601]]}, "structure_after_r2SCAN": {"cell_angstrom": [10.5, 10.5, 28.0], "elements": "O O O Si O O Si Si O O O O O O Si O O Si Si O O O Si O O Si Si Si Si O O O Si Si O O O O O O O O O Si O Si O O O O O O Si Si Si O Si O Si O Si O O Si O Si Si O O O O O O O Hf O O O Hf O O O Hf O O O O Hf Hf Hf O Hf Hf Hf O Hf Hf O Hf O Hf Hf O O O Hf Hf O O O O O Hf O O O Hf O O O Hf Hf O Hf O Hf Hf O O O O O O O O O Hf O O O O O O O O Ga Ga O O Sn Sn O O O O", "tags": "00101011101100111000011000001111010101111000110011001100011111110000110021212221121112122211212111211121221221111212221222212111111222112222121211111111111", "positions_angstrom": [[1.993, 1.491, 9.015], [4.124, 2.274, 7.618], [6.593, 6.714, 17.171], [9.264, 4.665, 6.094], [8.977, 9.124, 10.398], [5.684, 2.677, 5.587], [4.512, 9.627, 9.606], [3.654, 4.294, 11.228], [7.949, 0.972, 10.325], [8.797, 4.752, 7.649], [9.149, 7.761, 12.684], [0.409, 5.858, 9.888], [2.145, 7.383, 8.078], [10.11, 0.345, 8.771], [6.636, 5.382, 10.672], [0.413, 9.845, 12.215], [3.616, 3.366, 9.92], [0.971, 0.713, 8.008], [4.201, 2.12, 6.013], [4.209, 0.537, 5.65], [8.827, 8.846, 6.104], [3.59, 3.706, 12.716], [8.67, 10.364, 9.384], [0.707, 1.694, 6.725], [6.186, 9.282, 6.083], [2.077, 8.446, 6.846], [9.853, 7.606, 6.414], [4.667, 9.713, 6.471], [5.799, 1.858, 13.928], [5.67, 7.963, 12.437], [7.825, 4.899, 11.646], [6.609, 4.607, 9.264], [0.854, 7.152, 9.043], [8.986, 3.749, 11.424], [7.365, 2.613, 7.718], [5.168, 5.073, 11.39], [4.688, 10.034, 8.06], [4.322, 8.002, 10.033], [0.894, 6.643, 12.596], [1.107, 8.274, 10.16], [4.168, 10.137, 16.876], [10.065, 7.369, 8.04], [2.804, 2.816, 5.44], [7.881, 3.848, 8.635], [3.35, 10.363, 10.442], [7.798, 1.094, 11.944], [1.689, 9.894, 7.45], [1.978, 3.761, 7.716], [10.474, 4.272, 11.816], [6.784, 6.95, 10.358], [3.549, 8.567, 6.17], [7.71, 10.076, 8.107], [4.464, 8.002, 13.511], [0.909, 5.537, 11.405], [2.926, 2.761, 8.585], [8.186, 3.61, 5.421], [1.425, 3.113, 6.331], [6.005, 9.625, 10.336], [9.42, 9.209, 11.983], [4.048, 6.505, 16.827], [5.774, 8.092, 10.846], [8.446, 10.308, 12.664], [6.287, 1.189, 12.512], [10.206, 7.022, 13.715], [9.304, 6.249, 5.677], [7.235, 2.443, 6.095], [7.643, 9.903, 6.496], [7.726, 0.898, 5.805], [8.885, 3.431, 9.833], [2.49, 5.368, 11.104], [0.268, 4.088, 5.761], [0.856, 7.983, 5.862], [8.255, 4.779, 22.422], [9.108, 8.297, 18.76], [1.711, 3.026, 22.046], [8.656, 2.443, 12.297], [8.253, 1.28, 22.418], [0.239, 10.027, 20.661], [9.626, 8.276, 20.947], [1.57, 1.303, 18.634], [6.639, 9.617, 17.361], [0.237, 3.028, 20.659], [5.223, 8.32, 16.901], [9.456, 10.122, 16.781], [9.406, 4.76, 18.852], [2.962, 10.034, 20.463], [4.127, 8.256, 18.738], [1.712, 10.027, 22.048], [1.712, 6.526, 22.042], [6.962, 6.527, 22.05], [1.444, 10.068, 16.745], [2.761, 2.936, 18.35], [4.378, 8.279, 20.944], [2.777, 10.029, 18.315], [3.006, 8.279, 22.414], [8.221, 10.157, 18.368], [8.251, 6.392, 18.38], [6.661, 3.226, 16.867], [6.958, 3.026, 22.047], [3.194, 8.862, 13.038], [8.138, 3.128, 18.278], [0.21, 4.887, 16.219], [0.563, 1.278, 22.474], [6.929, 4.793, 18.729], [3.006, 4.776, 22.412], [9.625, 1.277, 20.947], [0.24, 1.242, 17.1], [5.814, 8.281, 22.475], [5.488, 3.026, 20.656], [0.114, 8.176, 14.767], [9.467, 1.343, 18.768], [9.669, 3.131, 16.761], [5.593, 1.213, 17.08], [2.964, 6.529, 20.458], [5.025, 8.381, 14.943], [5.49, 6.529, 20.66], [4.373, 1.276, 20.947], [0.565, 4.78, 22.472], [6.379, 1.125, 15.245], [8.213, 10.027, 20.463], [6.961, 10.027, 22.046], [9.624, 4.778, 20.947], [8.256, 8.277, 22.42], [5.519, 4.83, 17.284], [0.565, 8.274, 22.473], [2.626, 6.501, 18.309], [0.226, 8.375, 16.735], [1.64, 6.719, 16.316], [4.467, 4.628, 15.268], [1.869, 4.562, 14.911], [4.158, 2.819, 16.884], [8.212, 6.527, 20.464], [0.24, 6.526, 20.653], [5.814, 4.777, 22.471], [7.006, 1.348, 18.494], [1.661, 4.679, 17.926], [4.377, 4.777, 20.942], [5.812, 1.276, 22.473], [2.959, 3.023, 20.459], [3.004, 1.279, 22.422], [4.119, 4.738, 18.789], [8.21, 3.031, 20.462], [1.534, 8.192, 18.431], [5.492, 10.028, 20.654], [4.164, 1.629, 14.145], [3.034, 6.017, 15.242], [5.025, 4.711, 13.478], [4.136, 1.264, 18.843], [3.967, 6.422, 13.627], [3.131, 2.996, 15.045], [2.103, 9.242, 11.486], [9.676, 6.505, 16.959], [1.712, 2.372, 16.291], [6.245, 3.42, 13.742], [9.879, 5.646, 14.502]]}, "run_times": ["melt and quench of 2 cells with the learned potential PET-MAD, 64 runs (155 atoms): 1,915 to 4,981 s each on 4 vCPUs (AMD EPYC, Intel Xeon).", "r²SCAN relaxation, 128 runs (155 atoms): 108 to 999 s each on 16 vCPUs (AMD EPYC, Intel Xeon).", "HSE06 single point, 4 runs (155 atoms): 549 to 798 s each on 16 vCPUs (AMD EPYC, Intel Xeon)."]}